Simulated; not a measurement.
{"material": "amorphous SiO₂/largely crystalline HfO₂ with an oxide layer of 50% Al and 50% Ca", "family": "dipole layers between amorphous silica and largely crystalline hafnia", "design": {"dopant": "Ca", "codopant": "Al", "share": 50}, "added_cations_1e14_per_cm2": {"Al": 3.63, "Ca": 3.63}, "method": "Learned potentials made this structure. NEP89 quenched the two films, and PET-MAD relaxed them, and then, with every mass set to 25 u, melted the middle of the stack at 5000 K, held it at 3200 K for 4.5 ps, cooled it to 1400 K in 9 ps and then to 100 K, and relaxed it. r²SCAN at 500 eV (PAW, Γ point, dipole correction) then relaxed it for up to 12 steps, towards 0.12 eV/Å. Atoms tagged 0 stayed where the potentials put them, and those tagged 2 moved as one body. The undoped stacks' and crystalline oxides' values were calculated beforehand in the DFT code, with the same PAW files. A threshold shift is the vacuum step of a blank, which is the same stack with a layer of HfO₂, less this stack's.", "check_against_measurements": "This method missed its check: for six elements, differences between mean shifts were 0.32 V off, where 0.25 was allowed and predicting no change gives 0.44. That supports a large change's direction, and not its size. The other quantities are unchecked. Measured with Al alone, in other stacks: +40 mV for each 10¹⁴/cm² (Suarez-Segovia et al., IEEE Electron Device Letters), and +0.12 V for 0.56 nm of its oxide (Zheng et al., IEEE Transactions on Electron Devices, 2022). No measured shift was compared for Ca.", "limits": "There is no silicon channel, gate metal or fixed charge, and the layer was put at the interface by hand. The potentials have no explicit long-range electrostatics. PET-MAD's energies favour large dipoles more than r²SCAN's do, so it probably exaggerates differences between layers. The slab's free faces can set its gap. The melt's height is fixed by an assumed volume for each oxide, which the added thickness mostly repeats.", "note": "This is one small glass. Its step scatters from glass to glass by 0.6 to 1.2 V, depending on the layer, so only the mean of many is a prediction. A state's shares are as the DFT code divides it among the atoms, and another division would give other shares.", "zero_of_the_shifts": "The blank only adds HfO₂ to HfO₂, which should shift nothing, yet its vacuum step lies 0.26 ± 0.05 V from that of the stack with no layer, for an unknown cause. So the zero of these shifts is unsure by about that much, and those from the blank were mostly more negative than the measured ones.", "threshold_shift_of_all_cells_V": {"mean": -0.407, "standard_error": 0.08, "cells": 128, "mean_from_the_stack_with_no_layer": -0.143}, "r2SCAN": {"vacuum_step_hafnia_less_silica_eV": -0.654, "slab_gap_eV": 3.329, "highest_filled_state_shares": {"O": 0.94, "Si": 0.06, "Hf": 0.0, "Al": 0.0, "Ca": 0.0}, "lowest_empty_state_shares": {"O": 0.4, "Si": 0.0, "Hf": 0.6, "Al": 0.0, "Ca": 0.0}, "threshold_shift_V": -1.168, "largest_force_left_eV_per_angstrom": 0.09, "dopants": {"Al": {"effective_coordination_number": 3.85, "oxygen_bond_angstrom": 1.774, "share_of_its_oxygens_on_Si": 0.31, "share_of_its_oxygens_on_Hf": 0.54}, "Ca": {"effective_coordination_number": 4.02, "oxygen_bond_angstrom": 2.294, "share_of_its_oxygens_on_Si": 0.21, "share_of_its_oxygens_on_Hf": 0.64}}, "Si_O_Si_bridges": 45, "oxygens_on_one_Si": 6, "O_O_bonds": 0}, "structure_from_the_learned_potentials": {"cell_angstrom": [10.5, 10.5, 28.0], "elements": "O O Si O O O O O O Si Si Si Si O O Si O Si O O O Si Si O O Si O O Si O O O O Si O Si Si O O Si O O O O O O O O Si O O O Si O O O O Si Si Si Si O Si Si O O O O O Si O O Hf O O Hf O Hf Hf O O O Hf Hf O O Hf O Hf O Hf O O O Hf O Hf O O O O O Hf O O O O O O O O O O O O O O O O Hf O O Hf Hf O O O Hf O O Hf Hf O O O Hf O O Hf Hf O Hf Hf Hf Al O O O O Ca O Al O O O Al Ca Al O O Ca Ca", "tags": "110010010100100011101110111010101001111001101001011001010110000100111010212121212121211122222212111112212222111211112111111211222211222212212122111111111111111111", "positions_angstrom": [[0.033, 3.276, 12.604], [4.446, 8.507, 9.654], [0.344, 5.976, 5.961], [9.718, 9.804, 5.15], [3.957, 3.14, 10.203], [4.152, 6.838, 7.648], [7.251, 0.693, 5.034], [8.76, 4.623, 11.242], [0.529, 8.757, 7.268], [6.975, 10.067, 11.12], [0.458, 9.596, 8.64], [3.5, 6.407, 6.221], [5.208, 5.667, 11.729], [6.832, 5.11, 6.511], [0.654, 3.058, 7.693], [5.507, 4.121, 6.379], [6.889, 10.243, 9.536], [9.449, 8.506, 10.935], [7.892, 5.557, 8.909], [6.113, 8.684, 7.654], [1.199, 2.496, 10.245], [5.355, 3.754, 9.52], [9.145, 5.538, 9.984], [4.323, 5.068, 5.764], [8.891, 4.952, 13.993], [1.795, 8.131, 10.872], [4.012, 4.697, 12.335], [5.189, 3.599, 7.887], [0.119, 2.066, 9.001], [5.562, 2.706, 5.507], [9.169, 6.985, 10.712], [8.28, 10.356, 7.237], [7.277, 0.909, 11.913], [6.818, 10.139, 7.92], [4.544, 0.043, 5.117], [1.025, 2.214, 11.862], [3.891, 3.147, 11.86], [5.529, 9.635, 11.741], [9.644, 9.286, 9.55], [5.759, 1.071, 5.671], [3.595, 9.379, 7.268], [4.773, 7.182, 11.92], [6.532, 2.96, 10.321], [9.48, 6.137, 6.891], [2.547, 2.518, 12.421], [8.721, 3.647, 7.241], [3.735, 7.748, 5.259], [1.668, 9.026, 9.538], [0.486, 8.895, 5.634], [9.195, 2.04, 9.6], [10.481, 5.163, 9.283], [1.92, 6.02, 6.439], [4.563, 8.34, 8.072], [7.833, 2.991, 12.905], [1.916, 9.595, 5.189], [5.325, 5.28, 10.122], [0.292, 7.362, 5.065], [4.422, 8.575, 11.254], [6.745, 2.416, 11.848], [8.717, 0.44, 5.766], [3.476, 9.358, 5.64], [0.119, 4.393, 5.482], [10.071, 3.192, 6.476], [9.094, 4.012, 12.656], [9.642, 1.796, 5.764], [0.574, 0.648, 8.264], [2.08, 6.619, 10.671], [0.674, 0.726, 12.308], [5.22, 2.433, 12.509], [8.234, 5.179, 7.378], [8.172, 9.123, 11.695], [5.866, 0.78, 7.267], [6.584, 5.853, 21.44], [6.61, 4.701, 15.294], [4.836, 6.967, 21.149], [8.187, 3.543, 15.7], [6.583, 4.48, 22.912], [4.754, 4.344, 18.759], [1.337, 3.19, 22.54], [3.157, 5.707, 19.277], [3.086, 4.481, 22.91], [6.606, 8.307, 19.054], [8.336, 8.44, 22.535], [3.226, 1.663, 17.649], [1.338, 9.695, 20.953], [2.901, 0.356, 19.291], [8.432, 4.325, 18.855], [8.514, 0.19, 17.317], [3.084, 5.853, 21.437], [3.085, 9.73, 22.912], [10.085, 0.607, 21.436], [10.085, 4.483, 22.912], [3.086, 2.04, 22.966], [6.586, 7.29, 22.964], [1.319, 9.497, 18.867], [1.337, 4.444, 20.956], [10.062, 6.78, 17.528], [8.939, 5.076, 17.004], [6.815, 2.008, 15.45], [4.653, 0.089, 17.426], [1.123, 0.077, 17.098], [8.334, 4.445, 20.957], [8.336, 3.189, 22.539], [1.319, 5.575, 17.387], [10.086, 2.042, 22.964], [3.084, 7.289, 22.962], [4.836, 1.718, 21.149], [10.086, 7.293, 22.963], [6.624, 0.349, 19.237], [10.085, 3.09, 19.069], [6.592, 5.148, 19.207], [8.334, 9.694, 20.952], [9.608, 2.097, 15.653], [10.169, 0.331, 19.311], [10.152, 8.267, 18.942], [3.014, 8.286, 18.859], [8.335, 6.969, 21.148], [10.011, 5.67, 19.285], [1.25, 7.982, 16.784], [6.547, 1.064, 17.255], [3.561, 1.697, 15.692], [5.166, 2.638, 17.722], [10.08, 1.621, 17.59], [6.585, 0.604, 21.439], [7.952, 2.74, 17.684], [3.12, 3.15, 19.131], [10.085, 9.733, 22.905], [1.336, 8.44, 22.536], [4.835, 9.691, 20.954], [1.337, 1.721, 21.149], [8.32, 9.319, 18.828], [1.354, 4.13, 18.822], [4.836, 4.442, 20.954], [6.586, 2.04, 22.965], [6.586, 9.731, 22.91], [4.836, 8.437, 22.538], [2.255, 9.539, 14.432], [8.335, 1.721, 21.148], [3.085, 0.604, 21.44], [3.079, 6.748, 17.488], [1.335, 6.97, 21.147], [4.886, 9.215, 18.86], [10.084, 5.855, 21.44], [4.836, 3.189, 22.538], [0.941, 9.796, 13.231], [2.923, 8.969, 11.753], [6.524, 5.443, 12.57], [4.16, 5.121, 16.988], [4.889, 7.858, 17.034], [4.343, 10.222, 15.088], [0.407, 8.58, 11.83], [6.663, 8.085, 16.304], [6.954, 7.403, 14.748], [6.542, 9.849, 15.921], [8.314, 7.87, 17.174], [7.21, 5.847, 14.123], [8.361, 0.249, 14.74], [1.062, 9.418, 15.736], [1.391, 2.623, 17.43], [10.256, 9.568, 14.554], [4.813, 3.481, 15.317], [1.995, 4.791, 9.368]]}, "structure_after_r2SCAN": {"cell_angstrom": [10.5, 10.5, 28.0], "elements": "O O Si O O O O O O Si Si Si Si O O Si O Si O O O Si Si O O Si O O Si O O O O Si O Si Si O O Si O O O O O O O O Si O O O Si O O O O Si Si Si Si O Si Si O O O O O Si O O Hf O O Hf O Hf Hf O O O Hf Hf O O Hf O Hf O Hf O O O Hf O Hf O O O O O Hf O O O O O O O O O O O O O O O O Hf O O Hf Hf O O O Hf O O Hf Hf O O O Hf O O Hf Hf O Hf Hf Hf Al O O O O Ca O Al O O O Al Ca Al O O Ca Ca", "tags": "110010010100100011101110111010101001111001101001011001010110000100111010212121212121211122222212111112212222111211112111111211222211222212212122111111111111111111", "positions_angstrom": [[0.079, 3.296, 12.624], [4.465, 8.517, 9.648], [0.344, 5.976, 5.961], [9.718, 9.804, 5.15], [3.957, 3.13, 10.167], [4.152, 6.838, 7.648], [7.251, 0.693, 5.034], [8.914, 4.521, 11.092], [0.529, 8.757, 7.268], [6.977, 10.124, 11.115], [0.458, 9.596, 8.64], [3.5, 6.407, 6.221], [5.178, 5.705, 11.615], [6.832, 5.11, 6.511], [0.654, 3.058, 7.693], [5.507, 4.121, 6.379], [6.885, 10.266, 9.532], [9.418, 8.497, 10.922], [7.886, 5.58, 8.898], [6.113, 8.684, 7.654], [1.174, 2.603, 10.204], [5.332, 3.788, 9.494], [9.152, 5.615, 9.952], [4.323, 5.068, 5.764], [8.882, 5.075, 13.818], [1.818, 8.139, 10.841], [4.016, 4.724, 12.279], [5.189, 3.599, 7.887], [0.11, 2.067, 8.989], [5.562, 2.706, 5.507], [8.998, 6.986, 10.817], [8.28, 10.356, 7.237], [7.244, 0.982, 11.894], [6.818, 10.139, 7.92], [4.544, 0.043, 5.117], [1.03, 2.258, 11.81], [3.89, 3.17, 11.811], [5.539, 9.662, 11.742], [9.636, 9.199, 9.5], [5.759, 1.071, 5.671], [3.595, 9.379, 7.268], [4.755, 7.207, 11.917], [6.534, 3.061, 10.318], [9.48, 6.137, 6.891], [2.556, 2.527, 12.369], [8.721, 3.647, 7.241], [3.735, 7.748, 5.259], [1.686, 9.029, 9.509], [0.486, 8.895, 5.634], [9.183, 2.011, 9.562], [10.513, 5.449, 9.208], [1.92, 6.02, 6.439], [4.563, 8.34, 8.072], [7.869, 3.056, 12.876], [1.916, 9.595, 5.189], [5.195, 5.335, 10.006], [0.292, 7.362, 5.065], [4.431, 8.601, 11.243], [6.745, 2.501, 11.835], [8.717, 0.44, 5.766], [3.476, 9.358, 5.64], [0.119, 4.393, 5.482], [10.071, 3.192, 6.476], [9.155, 4.057, 12.574], [9.642, 1.796, 5.764], [0.574, 0.648, 8.264], [2.139, 6.628, 10.69], [0.667, 0.742, 12.11], [5.216, 2.477, 12.48], [8.234, 5.179, 7.378], [8.211, 9.236, 11.694], [5.866, 0.78, 7.267], [6.378, 5.789, 21.109], [6.472, 4.683, 14.928], [4.629, 6.903, 20.818], [7.987, 3.472, 15.39], [6.376, 4.416, 22.581], [4.544, 4.303, 18.447], [1.13, 3.126, 22.209], [2.944, 5.658, 18.95], [2.879, 4.417, 22.58], [6.407, 8.288, 18.69], [8.129, 8.376, 22.205], [2.994, 1.636, 17.32], [1.131, 9.631, 20.622], [2.717, 0.302, 18.974], [8.221, 4.295, 18.524], [8.325, 0.169, 16.994], [2.877, 5.789, 21.106], [2.878, 9.666, 22.581], [9.879, 0.543, 21.105], [9.878, 4.419, 22.582], [2.879, 1.976, 22.635], [6.379, 7.226, 22.634], [1.136, 9.438, 18.564], [1.13, 4.38, 20.625], [9.865, 6.743, 17.216], [8.734, 5.045, 16.689], [6.604, 1.957, 15.143], [4.427, 0.075, 17.076], [0.997, 0.092, 16.833], [8.127, 4.381, 20.626], [8.129, 3.125, 22.208], [1.122, 5.556, 17.052], [9.879, 1.978, 22.633], [2.878, 7.225, 22.631], [4.629, 1.654, 20.818], [9.879, 7.228, 22.633], [6.41, 0.308, 18.912], [9.872, 3.058, 18.748], [6.383, 5.108, 18.888], [8.127, 9.63, 20.621], [9.429, 2.062, 15.355], [9.97, 0.281, 18.984], [9.955, 8.223, 18.633], [2.829, 8.235, 18.567], [8.128, 6.905, 20.817], [9.811, 5.627, 18.957], [1.074, 7.985, 16.533], [6.336, 1.04, 16.957], [3.352, 1.745, 15.381], [4.969, 2.615, 17.414], [9.892, 1.596, 17.294], [6.378, 0.54, 21.108], [7.729, 2.71, 17.366], [2.902, 3.112, 18.795], [9.878, 9.669, 22.574], [1.13, 8.376, 22.205], [4.628, 9.627, 20.624], [1.13, 1.657, 20.818], [8.135, 9.279, 18.495], [1.145, 4.107, 18.488], [4.63, 4.378, 20.623], [6.379, 1.976, 22.634], [6.379, 9.667, 22.58], [4.629, 8.373, 22.207], [2.153, 9.552, 14.25], [8.128, 1.656, 20.817], [2.878, 0.54, 21.109], [2.887, 6.722, 17.177], [1.128, 6.906, 20.816], [4.678, 9.194, 18.517], [9.878, 5.791, 21.109], [4.63, 3.125, 22.207], [0.862, 9.837, 13.069], [2.932, 9.012, 11.705], [6.582, 5.445, 12.277], [3.973, 5.101, 16.676], [4.69, 7.824, 16.724], [4.224, 10.33, 14.726], [0.401, 8.56, 11.752], [6.455, 8.059, 16.018], [6.82, 7.419, 14.456], [6.34, 9.814, 15.648], [8.134, 7.849, 16.854], [7.175, 5.874, 13.873], [8.189, 0.163, 14.518], [0.937, 9.417, 15.51], [1.172, 2.63, 17.094], [10.145, 9.59, 14.331], [4.616, 3.53, 15.063], [1.98, 4.844, 9.352]]}, "run_times": ["melt and quench of 2 cells with the learned potential PET-MAD, 64 runs (162 atoms): 1,917 to 4,628 s each on 4 vCPUs (AMD EPYC, Intel Xeon).", "r²SCAN relaxation, 128 runs (162 atoms): 103 to 1,247 s each on 16 vCPUs (AMD EPYC, Intel Xeon).", "HSE06 single point, 4 runs (162 atoms): 404 to 486 s each on 16 vCPUs (AMD EPYC)."]}